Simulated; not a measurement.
{"formula": "Rb2BaP2O6", "space_group": "C2/m", "property": "band gap", "method": {"name": "HSE06, without phonons or spin–orbit coupling, but for the values that name the coupling", "program": "dft", "known_error": "In our tests on crystals other than halides to which it gave 4 to 6 eV, HSE06 missed 14 measured band gaps by 0.4 eV on average, nearly always too narrow, and 28 edges of absorption by as much, either way."}, "notes": ["HSE06's band edges were sought on its k-mesh, at points where the ground state's bands lie at or near their edges, and where its own levels pointed to a narrower gap. So a place that symmetry doesn't fix is usually taken from those bands, and is only rough.", "Coordinates of k are in the reciprocal axes of the conventional cell."], "structure": {"cell": {"a": 10.731, "b": 6.114, "c": 7.239, "beta": 123.43}, "sites": [["Rb", "4i", 0.213, 0, 0.6946], ["Ba", "2a", 0, 0, 0], ["P", "4i", 0.4636, 0, 0.3257], ["O", "4i", 0.2924, 0, 0.1853], ["O", "8j", 0.0284, 0.2916, 0.2908]], "relaxed_in": "r²SCAN", "starting_structure": "a calculated one from the Alexandria database"}, "values": {"band_gap_eV": 6.0, "gap_type": "indirect", "valence_top_at": "zone-boundary point k = (0, 0, 0.5)", "conduction_bottom_at": "Γ", "least_direct_gap_eV": 6.4, "least_direct_gap_at": "near k = (0.19, 0, −0.23)", "band_gap_with_spin_orbit_eV": 6.0}, "ground_state": {"method": "r²SCAN", "program": "dft", "energy_above_hull_meV_per_atom": 31, "band_gap_eV": 5.16, "magnetic_order": "none"}, "notes_on_the_results": {"notes": ["Spin–orbit coupling doesn't change the gap in r²SCAN on this structure, and so is taken not to change HSE06's."]}, "run_times": {"this_property": ["HSE06 single point with band energies (11 atoms, 3×3×3 k-mesh, bands at 6 k-points): 10 s on 16 vCPUs (Intel Xeon).", "r²SCAN+SOC single point with band energies (11 atoms, 48 k-points, with a search for the band edges over many further k-points): 9 s on 16 vCPUs (Intel Xeon).", "Together these used 5.1 vCPU-minutes.", "Of these, the runs added for a study of the band edges with spin–orbit coupling (methods run: r²SCAN+SOC) used 2.4 vCPU-minutes.", "A calculation may also rest on runs that weren't added for it."]}}